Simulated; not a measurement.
{"formula": "AuIn2", "space_group": "Fm-3m", "property": "sound speeds, the Debye temperature, and rough estimates of the thermal conductivity", "method": {"name": "Christoffel's equation for sound, starting from the crystal as relaxed in revPBE", "program": "dft", "run_in": "revPBE", "by_quantity": ["Debye temperature, longitudinal speed of sound, transverse speed of sound: revPBE, from the elastic constants"], "in_general": "The elastic constants, from strained cells in the ground state's own method, give the speeds and the Debye temperature. Cahill's model gives the conductivity of a glass, and Slack's formula a rough one for the crystal, with no scattering calculated and the anharmonicity guessed from Poisson's ratio. In our test on 51 measured crystals, with r²SCAN's elastic constants, Slack's was typically off by a factor of 2.6, either way. The ground state's own program gives the stresses. Our own scripts fit the elastic constants to them, and apply the published formulas."}, "structure": {"cell": {"a": 6.753}, "sites": [["Au", "4a", 0, 0, 0], ["In", "8c", 0.25, 0.25, 0.25]], "relaxed_in": "revPBE", "starting_structure": "a measured one from the Crystallography Open Database"}, "values": {"longitudinal_sound_speed_of_a_polycrystal_in_km/s": 2.77, "shear_sound_speed_of_a_polycrystal_in_km/s": 1.37, "Debye_mean_of_the_sound_speeds_in_km/s": 1.53, "highest_sound_speed_in_any_direction_in_km/s": 2.8, "lowest_sound_speed_in_any_direction_in_km/s": 1.31, "acoustic_impedance_of_a_polycrystal_in_MRayl": 25.5, "Debye_temperature_from_the_elastic_constants_in_K": 155, "least_lattice_thermal_conductivity_at_300_K_by_Cahill's_model_in_W/(m_K)": 0.34, "lattice_thermal_conductivity_at_300_K_by_Slack's_formula_in_W/(m_K)": null}, "notes_on_the_results": {"notes": ["Sound, from the elastic constants by the DFT code's revPBE: in a polycrystal 2.77 km/s lengthwise and 1.37 in shear, from a bulk modulus of 47.8 GPa, a shear modulus of 17.2 GPa and a density of 9.20 g/cm³. Its acoustic impedance is 25.5 MRayl.", "The three waves' speeds in km/s are 2.74, 1.40 and 1.40 along a. Over all directions they range from 1.31 to 2.80.", "Debye temperature: 155 K, from a mean speed of 1.53 km/s, which is over the single crystal's directions and weights the slowest waves most.", "Cahill's model gives 0.34 W/(m K) at 300 K for the conductivity that its lattice would have as a glass, which is roughly the least that it could have.", "In revPBE it is a metal, whose electrons carry and scatter heat, so Slack's estimate is left out."]}, "run_times": {"this_calculation": ["revPBE relaxation in a fixed cell for the elastic constants, 2 runs (3 atoms, 16×16×16 k-mesh): 7 s (2 steps) and 9 s (3 steps) on 16 vCPUs (AMD EPYC)."]}}